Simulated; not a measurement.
{"material": "amorphous In₅₆W₁₇Al₁₅Si₁₂ oxide", "family": "amorphous oxide semiconductors", "design": {"base": "In", "second": "Al", "second_percent": 15, "third": "Si", "third_percent": 12, "fourth": "W", "fourth_percent": 17}, "nominal_atomic_percent": {"Al": 5.33, "In": 19.89, "O": 64.48, "Si": 4.26, "W": 6.04}, "method": "One cell of this glass, which learned potentials quenched from the melt and DFT then relaxed. One cell's values scatter about the glass's. Springs kept the hot anions from pairing. So fast a quench leaves more disorder than a real glass has, and the composition may really crystallise or unmix. VASP then calculated the cells in r²SCAN+rVV10 at one k-point, without spin. A cell counts as relaxed if no force is over 0.15 eV/Å. A learned potential proposes how the ions follow a strain or a field, and directions in which it slides are pinned. That can leave one cell's modulus a fifth too high. The moduli are Voigt's averages, an upper bound. Neighbours are counted within 1.32 times the cation's usual distance to its three nearest anions, and their means are over the cations. The mean bond length averages each kind of bond's median. The formation energy is from the elements' crystals and molecules, whose runs had their own cutoff and k-meshes, with no correction. The electrons' responses are plain r²SCAN's. The spectrum is of independent electrons on a finer mesh, with the empty bands raised by HSE06's shift. Tauc's line is fitted where α is 30,000 to 200,000 per cm, and no gap is given where it ends well below the cells' lowest transitions. The index is at 633 nm, from ε∞ in a finite field, with that spectrum's dispersion.", "check_against_measurements": {"summary": "Against measurements on dense films and bulk glasses of oxides and oxynitrides, this method's mean error, and its root-mean-square error in a change, were: density 1% low and 5% (45 cases); Young's modulus 18% low and 21% (29 cases); index 1% high and 3% (34 cases); dielectric constant κ 3% low and 37% (76 cases); Tauc gap 13% low and 23% (31 cases, and 1 with no value). Over amorphous materials of all sorts, they were 1% high and 2% for 50 bond lengths, and 1% high and 13% for 53 coordination numbers. No formation energy or thermal conductivity was compared.", "properties": {"density": {"bar": "met", "least_change_taken_as_resolved": "12%"}, "Young's modulus": {"bar": "missed, with an error in a change of 21% (23% among films), against a bar of 11% and 64% for predicting no change", "least_change_taken_as_resolved": "26%"}, "refractive index": {"bar": "missed, with an error in a change of 4.1% among films, against a bar of 3.5% and 19% for predicting no change", "least_change_taken_as_resolved": "7%"}, "dielectric constant κ": {"bar": "missed, with an error in a change of 37% (45% among films), against a bar of 15% and 90% for predicting no change", "least_change_taken_as_resolved": "57%"}, "mean bond length": {"bar": "missed, with an error in a change of 2.7% among films, against a bar of 2% and 22% for predicting no change", "least_change_taken_as_resolved": "4%"}, "mean coordination number": {"bar": "missed, with an error in a change of 13% (15% among films), against a bar of 10% and 69% for predicting no change", "least_change_taken_as_resolved": "17%"}}}, "atoms_in_the_cell": {"Al": 6, "In": 20, "O": 65, "Si": 4, "W": 6}, "density_g_per_cm3": 6.049, "youngs_modulus_gpa": 97.804, "mean_coordination": 5.361, "mean_bond_length_angstrom": 2.018, "formation_energy_ev_per_atom": -2.253, "static_dielectric_constant": 13.144, "refractive_index": 1.952, "bulk_modulus_gpa": 102.574, "shear_modulus_gpa": 36.464, "electronic_dielectric_constant": 3.669, "hse06_gap_between_levels_at_gamma_ev": 3.845, "failures": [], "structure_from_the_learned_potential": {"cubic_cell_side_angstrom": 10.914, "positions_angstrom": {"Al": [[4.648, 10.595, 6.988], [7.188, 8.785, 6.181], [0.071, 9.132, 10.544], [8.918, 6.757, 6.072], [6.86, 2.004, 8.445], [0.906, 2.368, 6.945]], "In": [[2.052, 9.65, 1.885], [4.439, 2.773, 6.498], [2.88, 8.305, 9.816], [9.38, 7.361, 8.896], [5.202, 10.133, 1.985], [9.5, 0.295, 6.748], [1.854, 6.123, 1.342], [9.264, 10.687, 1.839], [4.363, 0.372, 9.89], [4.831, 4.134, 3.128], [1.045, 5.465, 7.386], [3.078, 0.831, 4.611], [9.228, 4.395, 2.264], [7.202, 7.568, 3.128], [6.833, 0.551, 4.411], [1.727, 3.748, 4.026], [6.237, 7.939, 10.141], [1.677, 10.394, 7.522], [4.202, 8.331, 4.982], [6.901, 4.698, 10.366]], "O": [[0.92, 8.912, 3.577], [3.546, 7.996, 2.877], [0.226, 0.886, 7.887], [5.456, 6.183, 2.914], [8.21, 7.931, 7.334], [2.28, 2.412, 1.524], [10.373, 5.469, 9.021], [10.005, 7.094, 4.602], [9.038, 8.554, 2.255], [3.62, 2.938, 4.472], [8.012, 10.271, 5.695], [5.884, 9.205, 3.849], [10.545, 6.978, 6.985], [6.754, 2.599, 10.148], [0.121, 9.592, 6.159], [10.89, 2.418, 10.705], [9.406, 9.589, 9.554], [2.522, 1.575, 6.667], [3.684, 9.747, 0.297], [4.628, 7.578, 8.998], [10.009, 7.629, 0.001], [5.571, 5.186, 8.791], [5.076, 0.837, 5.575], [10.443, 1.918, 5.746], [8.064, 0.65, 8.369], [3.124, 9.949, 5.842], [8.43, 2.478, 1.773], [5.33, 1.035, 8.148], [1.063, 9.064, 9.092], [10.583, 3.327, 3.415], [1.271, 1.528, 3.892], [7.492, 7.378, 5.117], [6.084, 3.897, 1.223], [0.743, 3.422, 8.462], [7.655, 6.547, 9.893], [5.692, 4.337, 5.132], [0.226, 10.327, 0.925], [1.092, 3.975, 5.99], [9.094, 4.305, 0.058], [2.792, 4.99, 2.813], [3.447, 10.79, 2.851], [5.828, 8.131, 1.32], [8.228, 6.258, 1.751], [10.725, 6.107, 2.015], [1.52, 8.054, 0.563], [5.44, 0.849, 0.635], [8.455, 5.08, 6.496], [6.683, 9.847, 9.75], [7.15, 0.198, 2.378], [3.548, 10.084, 8.386], [7.875, 2.215, 5.231], [2.496, 6.505, 8.468], [8.276, 0.564, 0.138], [1.825, 4.583, 10.775], [7.979, 4.571, 3.931], [5.879, 2.235, 2.909], [3.857, 6.544, 0.638], [6.46, 3.167, 7.189], [3.459, 4.397, 7.404], [4.632, 6.669, 6.298], [1.959, 7.23, 5.512], [8.775, 3.124, 8.505], [2.928, 1.928, 9.773], [9.64, 0.661, 3.614], [5.571, 9.167, 6.604]], "Si": [[4.576, 7.141, 1.937], [8.127, 10.592, 9.703], [9.567, 7.18, 1.495], [10.611, 1.812, 4.114]], "W": [[1.789, 2.796, 10.841], [4.243, 5.98, 7.889], [7.412, 3.932, 5.512], [0.483, 8.134, 5.104], [6.765, 2.059, 1.258], [10.046, 3.736, 9.504]]}}, "structure_relaxed_by_dft": {"cubic_cell_side_angstrom": 10.897, "positions_angstrom": {"Al": [[4.626, 10.583, 6.986], [7.161, 8.765, 6.168], [0.058, 9.107, 10.541], [8.901, 6.753, 6.049], [6.849, 2.005, 8.44], [0.908, 2.386, 6.934]], "In": [[2.04, 9.649, 1.888], [4.423, 2.782, 6.497], [2.858, 8.304, 9.78], [9.366, 7.357, 8.875], [5.194, 10.103, 1.982], [9.448, 0.355, 6.693], [1.856, 6.13, 1.343], [9.251, 10.672, 1.836], [4.359, 0.363, 9.884], [4.851, 4.105, 3.125], [1.059, 5.483, 7.359], [3.082, 0.827, 4.603], [9.235, 4.375, 2.26], [7.186, 7.556, 3.122], [6.813, 0.57, 4.407], [1.735, 3.755, 4.004], [6.216, 7.93, 10.134], [1.637, 10.391, 7.515], [4.174, 8.316, 4.976], [6.9, 4.707, 10.387]], "O": [[0.9, 8.898, 3.56], [3.53, 7.973, 2.859], [0.191, 0.909, 7.871], [5.457, 6.158, 2.913], [8.192, 7.922, 7.321], [2.279, 2.453, 1.53], [10.339, 5.462, 8.953], [9.972, 7.09, 4.567], [9.002, 8.539, 2.219], [3.608, 2.936, 4.454], [7.989, 10.242, 5.667], [5.863, 9.19, 3.851], [10.545, 6.995, 6.932], [6.77, 2.601, 10.142], [0.09, 9.59, 6.142], [10.886, 2.4, 10.681], [9.359, 9.568, 9.587], [2.515, 1.589, 6.657], [3.68, 9.72, 0.3], [4.619, 7.588, 8.966], [10.008, 7.585, 10.891], [5.587, 5.195, 8.793], [5.062, 0.848, 5.587], [10.471, 1.931, 5.712], [8.031, 0.635, 8.348], [3.105, 9.938, 5.841], [8.458, 2.461, 1.756], [5.322, 1.034, 8.148], [1.02, 9.043, 9.067], [10.607, 3.306, 3.383], [1.282, 1.463, 3.838], [7.463, 7.353, 5.109], [6.062, 3.852, 1.236], [0.773, 3.421, 8.453], [7.651, 6.553, 9.898], [5.699, 4.304, 5.128], [0.218, 10.319, 0.924], [1.087, 3.99, 5.966], [9.082, 4.293, 0.037], [2.807, 5.005, 2.806], [3.452, 10.767, 2.848], [5.827, 8.108, 1.329], [8.21, 6.22, 1.758], [10.711, 6.083, 2.01], [1.515, 8.055, 0.561], [5.402, 0.872, 0.662], [8.444, 5.084, 6.509], [6.629, 9.855, 9.757], [7.147, 0.187, 2.361], [3.511, 10.082, 8.38], [7.897, 2.164, 5.353], [2.502, 6.514, 8.453], [8.23, 0.58, 0.142], [1.784, 4.613, 10.739], [8.006, 4.482, 3.944], [5.946, 2.22, 2.954], [3.866, 6.522, 0.619], [6.435, 3.185, 7.211], [3.442, 4.403, 7.404], [4.67, 6.646, 6.283], [1.973, 7.239, 5.507], [8.789, 3.078, 8.468], [2.945, 1.941, 9.764], [9.602, 0.66, 3.621], [5.552, 9.159, 6.603]], "Si": [[4.571, 7.11, 1.934], [8.088, 10.576, 9.691], [9.546, 7.152, 1.488], [10.621, 1.792, 4.083]], "W": [[1.796, 2.82, 10.817], [4.258, 5.978, 7.881], [7.416, 3.906, 5.545], [0.471, 8.124, 5.102], [6.788, 2.02, 1.25], [10.049, 3.724, 9.474]]}}, "run_times": ["melt and quench on the learned potential PET-MAD-S 1.6 (with VASP's single points, to correct its pressure), 6 runs (96 to 104 atoms): 2,040 to 3,646 s each on 16 vCPUs (AMD EPYC, Intel Xeon).", "r²SCAN+rVV10 relaxation in VASP, 6 runs (96 to 104 atoms): 958 to 2,897 s each on 16 vCPUs (AMD EPYC, Intel Xeon).", "r²SCAN response to a field in VASP, 4 runs (96 to 104 atoms): 1,370 to 3,861 s each on 16 vCPUs (AMD EPYC, Intel Xeon).", "r²SCAN+rVV10 force constants in VASP, 4 runs (96 to 104 atoms): 902 to 1,121 s each on 16 vCPUs (AMD EPYC, Intel Xeon).", "r²SCAN+rVV10 elastic constants in VASP, 5 runs (96 to 104 atoms): 1,174 to 1,864 s each on 16 vCPUs (AMD EPYC, Intel Xeon).", "HSE06 levels in VASP, 4 runs (96 to 104 atoms): 277 to 359 s each on 16 vCPUs (AMD EPYC, Intel Xeon).", "r²SCAN optical spectrum in VASP, 4 runs (96 to 104 atoms): 1,375 to 3,732 s each on 16 vCPUs (AMD EPYC).", "r²SCAN+rVV10 elastic constants in VASP, with no result: 1,409 s on 16 vCPUs (AMD EPYC)."]}